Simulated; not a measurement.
{"formula": "HfSi", "space_group": "Cmcm", "property": "surface energy and work function", "of": {"face": "(0 0 1)", "termination": "HfSi, with HfSi at 1.86 Å beneath it as cut"}, "method": {"name": "r²SCAN on a slab", "program": "dft", "known_error": "In our r²SCAN tests, work functions were 0.2 eV too low on average and up to 0.7 (37 faces of 16 crystals), and five elements' mean surface energies within 21% of measurement; compounds' are untested."}, "notes": ["The surface stress is rough: in our test on one face of a metal, it went from 0.8 to 1.9 N/m with the mesh and the thickness.", "The slab is bare and stoichiometric. A learned potential (PET-OMat) chose its cut and starting positions, from which r²SCAN relaxed it. A reconstruction may have been missed, and no other thickness was tried.", "The values leave out spin–orbit coupling."], "values": {"surface_energy_J_per_m2": 1.93, "work_function_eV": 3.66, "tensile_surface_stress_averaged_over_directions_N_per_m": 1.7, "outer_atoms_move_out_from_slab_middle_A": {"Hf": -0.16, "Si": 0.11}}, "structure": {"cell": {"a": 3.695, "b": 9.798, "c": 3.727}, "sites": [["Hf", "4c", 0, 0.146, 0.25], ["Si", "4c", 0, 0.4213, 0.25]], "relaxed_in": "r²SCAN", "starting_structure": "a calculated one from the Alexandria database", "slab": {"atoms": 16, "thickness_A": 14.9, "surface_cell": {"a": 3.7, "b": 5.24, "gamma": 110.7}}}, "ground_state": {"method": "r²SCAN", "program": "dft", "energy_above_hull_meV_per_atom": 0, "magnetic_order": "none"}, "notes_on_the_results": {"notes": ["The cut breaks 22.1 Hf–Si (2.71 Å), 16.6 Hf–Hf (3.32 to 3.41 Å) and 5.5 Si–Si (2.42 Å) bonds per nm², for the two new faces together."]}, "run_times": {"this_property": ["The learned potential PET-OMat, first guess at the structure, which DFT may not use (4 atoms): 10 s on 4 vCPUs (Intel Xeon).", "The learned potential PET-OMat, screening and relaxations of candidate slabs, 3 runs (at most 112 atoms): from 18 s (1 face) to 65 s (13 faces) on 16 vCPUs, summing to 1.8 min.", "r²SCAN relaxation in a fixed cell, 3 runs (cell with vacuum): from 17 s (12 atoms, 100 k-points, 5 steps) to 53 s (24 atoms, 49 k-points, 6 steps) on 16 vCPUs (AMD EPYC), summing to 94 s.", "r²SCAN single point, 3 runs (cell with vacuum): from 11 s (12 atoms, 225 k-points) to 61 s (24 atoms, 121 k-points) on 16 vCPUs (AMD EPYC), summing to 94 s.", "r²SCAN single point, 3 runs (4 atoms): from 30 s (4,050 k-points) to 63 s (3,146 k-points) on 4 vCPUs (AMD EPYC), summing to 2.2 min.", "Together these used 88 vCPU-minutes.", "These runs were for 3 cuts of its faces together."]}}